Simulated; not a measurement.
{"formula": "Dy3WO6(BO3)", "space_group": "P6_3", "property": "relaxed structure and formation energy", "method": {"name": "r²SCAN", "program": "our DFT code", "known_error": "On compounds of trivalent lanthanides with 4f in the core in our tests, it missed measured volumes by 1.5% and five formation enthalpies by 0.1 eV per atom on average. Its competing phases and elements may have used one too. Put on one zero, their energies agreed within 0.13 meV per atom in nine of ten, but about one magnetic run in fifty ended in another state."}, "notes": ["The values with spin–orbit coupling rest on a further run, with no atom moved. All the others leave it out. In our tests on six compounds, our DFT code and VASP differed by 0.01 eV per atom on average in the coupling's effect on the formation energy.", "The hull is built from a list of measured and predicted phases of these elements, in the same method. Most of those were relaxed by a learned potential and then loosely by DFT, which in a few left the potential's cell as it was.", "A label such as O1 counts that element's sites, in the structure's order.", "Our list of phases has no other structure of this formula, so none was compared.", "Dy is calculated as trivalent, with its 4f electrons held in the core, so their moment and levels are left out. Its PAW file is pslibrary's, regenerated with an added f projector that was set by agreement with VASP.", "Holding 4f in the core leaves false steps in formation energy from one lanthanide to the next. In our tests against measurement, and relative to La₂O₃, the sesquioxides in plain r²SCAN are bound too weakly by 0.4 eV for each Pr, 0.25 for Nd and 0.1 for Sm, and too strongly by up to 0.1 for Tb to Er and 0.2 for Tm. Gd's and Lu's, with 4f in the valence, are 0.15 and 0.2 too weak on that scale. The steps are smaller in alloys. The energy above the hull mostly cancels these steps. A frozen 4f shell overstates the lanthanides' contraction. In our r²SCAN tests against measured cells, insulators' volumes were typically 2% too large with Pr or Nd and 1 to 2% too small with Dy to Tm, against 0.5% too large with Y, La or Lu.", "The gap in r²SCAN is usually too narrow, but the 4f levels that are left out, above all Pr's and Tb's, can really lie inside a wide gap, and make the real one narrower still.", "Its values with spin–orbit coupling are our DFT code's without it, plus the changes that VASP finds in r²SCAN, since our DFT code can't add it with our PAW files that hold 4f electrons in the core."], "structure": {"cell": {"a": 8.443, "c": 5.335}, "sites": [["Dy", "6c", 0.083, 0.358, 0], ["W", "2b", "1/3", "2/3", 0.458], ["B", "2a", 0, 0, 0.3348], ["O", "6c", 0.0543, 0.182, 0.3444], ["O", "6c", 0.1328, 0.6183, 0.2234], ["O", "6c", 0.1974, 0.7321, 0.6661]], "relaxed_in": "r²SCAN", "before_relaxation": {"source": "a calculated one from the Materials Project", "space_group": "P6_3", "cell": {"a": 8.576, "c": 5.397}, "sites": [["Dy", "6c", 0.0784, 0.3559, 0], ["W", "2b", "1/3", "2/3", 0.4573], ["B", "2a", 0, 0, 0.3256], ["O", "6c", 0.0595, 0.182, 0.3345], ["O", "6c", 0.1299, 0.6119, 0.2262], ["O", "6c", 0.2023, 0.741, 0.6664]]}}, "values": {"formation_energy_eV_per_atom": -3.36, "energy_above_hull_meV_per_atom": 9, "band_gap_eV": 3.8, "gap_is_direct": false, "least_direct_gap_eV": 3.86, "density_g_per_cm3": 8.33, "volume_Å3_per_atom": 11.76, "magnetic_order_without_4f_moments": "none", "formation_energy_with_spin_orbit_eV_per_atom": -3.344, "band_gap_with_spin_orbit_eV": 3.75, "least_direct_gap_with_spin_orbit_eV": 3.78, "dimensions_of_bonding": 3, "is_polar": true, "nearest_neighbours_Å": {"B–O": 1.37, "W–O": 1.87, "Dy–O": 2.24}, "neighbours": {"Dy": "8 O at 2.24 to 2.61 Å [1 more O at 3.32 Å]", "W": "6 O (3 at 1.87 and 3 at 1.98 Å)", "B": "3 O at 1.37 Å", "O1": "1 B at 1.37 Å and 3 Dy (1 at 2.30, 1 at 2.42 and 1 at 2.61 Å)", "O2": "1 W at 1.98 Å and 3 Dy (1 at 2.35, 1 at 2.43 and 1 at 2.49 Å)", "O3": "1 W at 1.87 Å and 2 Dy at 2.24 and 2.27 Å"}, "shortest_distances_of_other_pairs_Å": {"Dy–B": 2.88, "Dy–W": 3.42, "Dy–Dy": 3.82}, "lowest_mixture_of_other_formulas": [{"formula": "Dy2WO6", "space_group": "P2/c", "share_of_atoms": 0.643, "formation_energy_eV_per_atom": -3.351, "structure_is_from": "the Materials Project"}, {"formula": "DyBO3", "space_group": "C2/c", "share_of_atoms": 0.357, "formation_energy_eV_per_atom": -3.404, "structure_is_by_analogy": true}], "energy_above_that_mixture_meV_per_atom": 9}, "notes_on_the_results": {"notes": ["DFT reaches this structure both by itself and after a learned potential has taken the relaxation's first steps. No distortion of lower symmetry was looked for, except any that an order of spins or orbitals brings, so the crystal may be unstable against one.", "Through its 8 O, Dy shares edges with 4 Dy, 2 W and 1 B, and corners with 6 Dy, 1 W and 1 B. Through its 6 O, W shares edges with 6 Dy, and corners with 3 Dy. Through its 3 O, B shares edges with 3 Dy, and corners with 3 Dy.", "The formation energy is relative to hcp Dy (taken without spin, though weak 5d moments would lower that metal by about 20 meV per atom in r²SCAN with 4f frozen), bcc W, α-rhombohedral B and O₂ molecules.", "The relaxed crystal is itself among the listed phases, one from the Materials Project, and the Materials Project or the COD lists a sample in its space group.", "No moments survive from a start with parallel spins.", "The band gap is indirect, from M to Γ. The least direct gap lies at a point near k = (0, 0, 0.04). Here k is in the reciprocal axes of the conventional cell.", "In VASP's r²SCAN, the gap with spin–orbit coupling is 3.75 eV, against 3.80 eV without it."]}, "run_times": {"relaxation_and_ground_state": ["The learned potential PET-OMat, first guess at the structure, which DFT may not use (28 atoms): 13 s on 4 vCPUs (AMD EPYC).", "Our DFT code, r²SCAN single point, 2 runs (28 atoms, 45 k-points, spin-polarised): 31 to 32 s each on 4 vCPUs (AMD EPYC).", "Our DFT code, r²SCAN single point (28 atoms, 175 k-points): 9 s on 16 vCPUs (AMD EPYC).", "Our DFT code, r²SCAN relaxation, 2 runs (28 atoms): 12 s (36 k-points, 6 steps) and 19 s (45 k-points, 9 steps) on 16 vCPUs (AMD EPYC).", "Our DFT code, r²SCAN single point with band energies, 2 runs (28 atoms, 45 k-points): 17 s (bands at 24 k-points) and 20 s (bands at 53 k-points) on 16 vCPUs (AMD EPYC).", "Our DFT code, r²SCAN single point with band energies (28 atoms, 45 k-points, bands at 6 k-points): 18 s on 4 vCPUs (AMD EPYC)."]}}